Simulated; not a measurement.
{"formula": "MgNi2Ga", "space_group": "Fm-3m", "property": "relaxed structure and formation energy", "method": {"name": "r²SCAN", "program": "dft", "known_error": "On alloys and other crystals with few anions or none in our tests, it missed measured formation enthalpies by 0.05 eV per atom and volumes by 1.5% on average. Its competing phases and elements may have used any of our builds. Put on one zero, their energies agreed within 0.13 meV per atom in nine of ten, but about one magnetic run in fifty ended in another state."}, "notes": ["A learned potential took the relaxation's first steps, and DFT finished it. No distortion of lower symmetry was looked for, except any that an order of spins or orbitals brings, so the crystal may be unstable against one.", "The hull is built from a list of measured and predicted phases of these elements, in the same method. Most of those were relaxed by a learned potential and then loosely by DFT, which in a few left the potential's cell as it was.", "In our tests the cohesive energies of 22 transition metals missed by 0.4 eV per atom on average, and a compound carries its elements' errors in proportion.", "The states at the Fermi level are averaged over about 0.1 eV.", "The formation energy is relative to hcp Mg, ferromagnetic fcc Ni and α-Ga.", "Our list of phases has no other structure of this formula, so none was compared.", "The relaxed crystal is itself among the listed phases, one from the Materials Project."], "values": {"formation_energy_eV_per_atom": -0.304, "energy_above_hull_meV_per_atom": 42, "cohesive_energy_eV_per_atom": 3.77, "band_gap_eV": 0.0, "states_at_fermi_level_per_eV_per_atom": 0.56, "unenhanced_sommerfeld_coefficient_mJ_per_K2_per_mol_of_atoms": 1.32, "density_g_per_cm3": 7.01, "volume_Å3_per_atom": 12.51, "magnetic_order": "none", "dimensions_of_bonding": 3, "is_polar": false, "nearest_neighbours_Å": {"Mg–Ni": 2.53, "Ni–Ga": 2.53}, "neighbours": {"Mg": "8 Ni at 2.53 Å and 6 Ga at 2.92 Å", "Ni": "4 Mg at 2.53 Å, 4 Ga at 2.53 Å and 6 Ni at 2.92 Å", "Ga": "8 Ni at 2.53 Å and 6 Mg at 2.92 Å"}, "lowest_mixture_of_other_formulas": [{"formula": "Mg2Ni3Ga", "space_group": "R-3m", "share_of_atoms": 0.477, "formation_energy_eV_per_atom": -0.326, "structure_is_from": "OQMD"}, {"formula": "Mg4Ni5Ga3", "space_group": "Amm2", "share_of_atoms": 0.273, "formation_energy_eV_per_atom": -0.355, "structure_is_from": "our own calculations"}, {"formula": "Ni13Ga9", "space_group": "C2/m", "share_of_atoms": 0.25, "formation_energy_eV_per_atom": -0.376, "structure_is_from": "the Materials Project"}], "energy_above_that_mixture_meV_per_atom": 42}, "structure": {"cell": {"a": 5.85}, "sites": [["Mg", "4a", 0, 0, 0], ["Ni", "8c", 0.25, 0.25, 0.25], ["Ga", "4b", 0.5, 0.5, 0.5]], "relaxed_in": "r²SCAN", "before_relaxation": {"source": "a calculated one from the Open Quantum Materials Database", "space_group": "Fm-3m", "cell": {"a": 5.902}, "sites": [["Mg", "4a", 0, 0, 0], ["Ni", "8c", 0.25, 0.25, 0.25], ["Ga", "4b", 0.5, 0.5, 0.5]]}}, "notes_on_the_results": {"notes": ["No lower state came from starting with parallel or opposed spins. The first, coarse run had moments, which died in the relaxation."]}, "run_times": {"relaxation_and_ground_state": ["The learned potential PET-OMat, first guess at the structure, which DFT may not use (4 atoms): 10 s on 4 vCPUs (AMD EPYC).", "r²SCAN single point, 11 runs: from 3 s (4 atoms, 9×9×9 k-mesh, spin-polarised, light settings) to 10 s (8 atoms, 432 k-points, spin-polarised, light settings) on 4 vCPUs (AMD EPYC), summing to 70 s.", "r²SCAN relaxation, 3 runs (4 atoms): from 7 s (9×9×9 k-mesh, spin-polarised, 5 steps) to 15 s (16×16×16 k-mesh, 4 steps) on 4 vCPUs (AMD EPYC), summing to 30 s.", "r²SCAN single point with band energies (4 atoms, 1,024 k-points, bands at 145 k-points): 10 s on 4 vCPUs (AMD EPYC).", "Together these used 8.0 vCPU-minutes."]}}